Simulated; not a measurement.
{"formula": "CaBeB2O5", "space_group": "P2_1/c", "property": "Seebeck coefficient against doping and temperature", "of": {"carriers": "electrons"}, "method": {"name": "Boltzmann equation at a constant relaxation time, on HSE06's bands with spin–orbit coupling, as our own script fitted them to its levels and r²SCAN's", "program": "The DFT code and BoltzTraP2 26.3.1", "known_error": "In our only tests with gaps over 1 eV in r²SCAN, on three oxides and TiCoSb, whose gaps reach 2.2 eV, it fell short of all 14 measured coefficients, typically by a third. Our checks add no k-points between the lines that a note describes, so a value can occasionally be off by several times what they show, above all where many bands cross near an edge, as in a supercell."}, "notes": ["Each mass is that of one parabolic band with as many electrons and the same conductivity or Seebeck coefficient.", "The values without an axis are for grains of all orientations side by side. In so low a symmetry the axes are the conductivity's principal ones, which are found anew at each doping and temperature.", "While one sign of carrier conducts, the coefficient depends on how the relaxation time changes with energy, and not on its length. The second set of values has scattering in proportion to the density of states, which in doped crystals missed measurements by more, nearly always falling short, and sometimes had the wrong sign.", "Doping only moves the Fermi level in the static crystal's bands, which is crude at 10²¹ per cm³. Phonon drag and polarons are left out, and whether the crystal can be so doped or so heated isn't calculated.", "The remaining notes are on the crystal's structure and ground state.", "The gap in r²SCAN is typically 20 to 30% too narrow, by our tests."], "caution": "Some of these results are doubtful; see the notes after them.", "structure": {"cell": {"a": 5.183, "b": 3.73, "c": 17.171, "beta": 99.62}, "sites": [["Ca", "4e", 0.225, 0.1298, 0.4268], ["Be", "4e", 0.1055, 0.2498, 0.2109], ["B", "4e", 0.2955, 0.5187, 0.5954], ["B", "4e", 0.4032, 0.7336, 0.7874], ["O", "4e", 0.0753, 0.0854, 0.1236], ["O", "4e", 0.16, 0.5358, 0.783], ["O", "4e", 0.2886, 0.7326, 0.5316], ["O", "4e", 0.372, 0.0047, 0.7234], ["O", "4e", 0.4585, 0.6042, 0.3672]], "relaxed_in": "r²SCAN", "starting_structure": "a measured one from the Crystallography Open Database"}, "values": {"net_doping_per_cm3": [1e+18, 1e+19, 1e+20, 1e+21], "seebeck_coefficient_microvolt_per_K": {"300 K": [-461, -266, -101, -34], "600 K": [-558, -361, -179, -71], "900 K": [-625, -427, -239, -105]}, "seebeck_coefficient_with_scattering_by_density_of_states_microvolt_per_K": {"300 K": [-411, -218, -55, -8], "600 K": [-494, -297, -113, -19], "900 K": [-548, -351, -162, -37]}, "seebeck_coefficient_by_axis_microvolt_per_K": {"best conducting": {"300 K": [-468, -274, -112, -44], "600 K": [-577, -381, -200, -89], "900 K": [-652, -455, -267, -126]}, "second": {"300 K": [-462, -267, -102, -18], "600 K": [-556, -359, -175, -40], "900 K": [-611, -413, -222, -63]}, "third": {"300 K": [-448, -253, -78, -9], "600 K": [-521, -324, -134, -41], "900 K": [-572, -374, -182, -70]}}, "conductivity_over_relaxation_time_1e18_per_ohm_m_s": {"300 K": [0.034, 0.34, 3.1, 18], "600 K": [0.03, 0.29, 2.7, 18], "900 K": [0.025, 0.25, 2.4, 18]}, "conductivity_over_relaxation_time_by_axis_1e18_per_ohm_m_s": {"best conducting": {"300 K": [0.042, 0.42, 4.1, 35], "600 K": [0.04, 0.4, 3.9, 35], "900 K": [0.038, 0.38, 3.7, 35]}, "second": {"300 K": [0.034, 0.34, 3.1, 17], "600 K": [0.029, 0.29, 2.7, 15], "900 K": [0.024, 0.24, 2.3, 14]}, "third": {"300 K": [0.027, 0.27, 2.1, 3.7], "600 K": [0.019, 0.19, 1.6, 4.2], "900 K": [0.013, 0.13, 1.1, 4.4]}}, "fermi_level_above_the_conduction_band_bottom_eV": {"300 K": [-0.07, -0.01, 0.09, 0.32], "600 K": [-0.21, -0.09, 0.05, 0.31], "900 K": [-0.37, -0.19, 0.0, 0.29]}, "conductivity_mass_in_electron_masses": {"300 K": [0.82, 0.83, 0.91, 1.5], "600 K": [0.95, 0.96, 1.0, 1.6], "900 K": [1.1, 1.1, 1.2, 1.6]}, "seebeck_mass_in_electron_masses": {"300 K": [0.78, 0.78, 0.78, 1.1], "600 K": [0.82, 0.83, 0.86, 1.2], "900 K": [0.92, 0.93, 0.96, 1.3]}, "highest_power_factor_over_relaxation_time_1e10_W_per_m_K2_s": {"300 K": 3.4, "600 K": null, "900 K": 19}, "doping_at_that_power_factor_per_cm3": {"300 K": 5e+19, "600 K": null, "900 K": 1e+21}, "seebeck_coefficient_at_that_power_factor_microvolt_per_K": {"300 K": -146, "600 K": null, "900 K": -105}, "gap_of_these_bands_eV": 7.61}, "ground_state": {"method": "r²SCAN", "program": "dft", "energy_above_hull_meV_per_atom": 0, "magnetic_order": "none"}, "notes_on_the_results": {"notes": ["The bands are r²SCAN's, corrected by a fit to HSE06's own levels at 38 k-points. Near the edges the fit misses a point that is left out of it by about 3 meV, on average.", "The bands have a gap of 7.61 eV, against a gap of 6.51 eV in r²SCAN with spin–orbit coupling.", "The sums count the calculated bands' states within 1.2 eV of the band edges, with BoltzTraP2's limit on the Fermi function's argument (fd._FD_XMAX) set to 60. For the second set, our script finds the mean squared velocity at each energy in bins of 0.005 meV, on up to eight randomly shifted k-meshes.", "BoltzTraP2 interpolated the bands from 1,160 k-points that symmetry leaves distinct, and misses further points near the edges by about 1 meV. The crystal's lattice planes lie up to 16.9 Å apart, so each k-point near a band edge was put on a line of 16 across the zone, at right angles to those planes. As a check, the sums were repeated with lines of half as many, and with a Fourier series that is smoother from one line to the next, each time with other random shifts. That changes the given tables of Seebeck coefficients and conductivities by 5% or less, with a coefficient's size taken as at least 86 μV/K and at most 500. Any that it changes by over 5%, or doesn't give, is null, as is an axis's coefficient wherever its conductivity is. So is any mass or power factor that rests on one, or itself changes by over 10%, or whose best doping isn't settled.", "The highest power factor is sought among the dopings of 10¹⁷ to 10²¹ per cm³ that give the coefficient the carriers' own sign, and leave the Fermi level within 0.5 eV of the gap. At 900 K it is still rising at one of those limits."]}, "run_times": {"this_property": ["r²SCAN+SOC single point with band energies, 6 runs (36 atoms, 32 k-points): from 20 s (bands at 8 k-points) to 46 s (bands at 10 k-points) on 16 vCPUs, summing to 3.7 min.", "Gaussian-process model of a hybrid's correction to the bands, 3 runs: 1 to 2 s each on 4 vCPUs (AMD EPYC), summing to 4 s.", "HSE06+SOC single point with band energies, 5 runs (36 atoms, 18 k-points, bands at 6 k-points, light settings): 74 to 87 s each on 32 vCPUs, summing to 6.6 min.", "r²SCAN+SOC single point with band energies, 14 runs (36 atoms, 32 k-points): from 69 s (bands at 75 k-points) to 8.2 min (bands at 74 k-points) on 16 vCPUs (Intel Xeon), summing to 48 min.", "BoltzTraP2, band interpolation and Boltzmann transport, 3 runs (36 atoms, 24 bands): from 58 s (584 irreducible k-points) to 2.0 min (1,160 irreducible k-points) on 4 vCPUs (AMD EPYC), summing to 4.7 min.", "Together these used 18 vCPU-hours."]}}